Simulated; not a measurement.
{"formula": "MgTe", "space_group": "P6_3mc", "property": "shifts of the vibrations at Γ with pressure", "method": {"name": "harmonic modes at Γ, from force constants by displacements in r²SCAN+rVV10, in cells with 2% less and more volume, with the shape and atoms relaxed", "program": "The DFT code, with our own scripts for the modes and their slopes", "known_error": "In our tests on 14 insulators without moments, half of 62 measured slopes, all under 10 cm⁻¹ per GPa, were met within 0.4, and nine in ten within 1.1."}, "notes": ["A Grüneisen parameter is −d ln ν/d ln V, and a slope is that times the frequency over the bulk modulus, both at zero pressure and 0 K.", "Under 50 cm⁻¹ neither a Grüneisen parameter nor a slope counts as a value, since a small error in the forces can change them much.", "In our tests, two codes' Grüneisen parameters differed by up to 0.15 for lines above 170 cm⁻¹, and mostly by up to 0.4 for those from 90 to 150, and none under 90 was compared. For a line near 90 cm⁻¹ that pressure softens fast, they were −5.9 and −4.4.", "Polar modes are taken at their transverse frequencies.", "The values leave out spin–orbit coupling.", "The remaining notes are on the crystal's structure and ground state.", "The gap in r²SCAN+rVV10 is typically 20 to 30% too narrow, by our tests.", "With spin–orbit coupling a gap in r²SCAN+rVV10 is usually too narrow, so it needn't be nearer the real one than the gap without."], "structure": {"cell": {"a": 4.559, "c": 7.426}, "sites": [["Mg", "2b", "1/3", "2/3", 0], ["Te", "2b", "1/3", "2/3", 0.3762]], "relaxed_in": "r²SCAN+rVV10", "starting_structure": "a measured one from the Crystallography Open Database"}, "values": {"highest_mode_slope_cm-1_per_GPa": 8.5, "highest_mode_gruneisen_parameter": 1.22, "least_gruneisen_parameter_of_modes_from_50_cm-1": 0.8, "modes": [{"frequency_cm-1": 40, "symmetry": "E2", "allowed_in": "Raman", "gruneisen_parameter": null, "slope_cm-1_per_GPa": null, "kinetic_energy_and_motion": "Te 84%, Mg 16%"}, {"frequency_cm-1": 120, "symmetry": "B1", "allowed_in": "neither Raman nor infrared", "gruneisen_parameter": 0.8, "slope_cm-1_per_GPa": 2.4, "kinetic_energy_and_motion": "Te 98%"}, {"frequency_cm-1": 238, "symmetry": "A1", "allowed_in": "Raman and infrared", "gruneisen_parameter": 1.53, "slope_cm-1_per_GPa": 9.5, "kinetic_energy_and_motion": "Mg 84%, Te 16%; stretches Mg–Te"}, {"frequency_cm-1": 238, "symmetry": "E2", "allowed_in": "Raman", "gruneisen_parameter": 1.7, "slope_cm-1_per_GPa": 10.5, "kinetic_energy_and_motion": "Mg 84%, Te 16%; stretches Mg–Te"}, {"frequency_cm-1": 243, "symmetry": "E1", "allowed_in": "Raman and infrared", "gruneisen_parameter": 1.51, "slope_cm-1_per_GPa": 9.5, "kinetic_energy_and_motion": "Mg 84%, Te 16%; stretches Mg–Te"}, {"frequency_cm-1": 268, "symmetry": "B1", "allowed_in": "neither Raman nor infrared", "gruneisen_parameter": 1.22, "slope_cm-1_per_GPa": 8.5, "kinetic_energy_and_motion": "Mg 98%; stretches Mg–Te"}], "bulk_modulus_GPa": 39, "percent_change_of_axes_for_1_percent_of_volume": {"a": 0.34, "c": 0.33}}, "ground_state": {"method": "r²SCAN+rVV10", "program": "dft", "energy_above_hull_meV_per_atom": 0, "magnetic_order": "none"}, "notes_on_the_results": {"notes": ["A separate calculation of its harmonic spectrum, by frozen waves, found no imaginary mode at its own wavevectors."]}, "run_times": {"this_property": ["r²SCAN+rVV10 relaxation in a fixed cell, 5 runs (4 atoms, 320 k-points): from 13 s (3 steps) to 22 s (1 step) on 4 vCPUs, summing to 85 s.", "r²SCAN+rVV10 finite-difference Γ-point phonons with their ground state, 3 runs (4 atoms, 75 k-points): 92 to 94 s each on 4 vCPUs (Intel Xeon), summing to 4.7 min.", "Together these used 24 vCPU-minutes."]}}